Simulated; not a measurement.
{"formula": "Ti4Ta2NbMo2", "space_group": "P-1", "property": "Bader charges", "method": {"name": "r²SCAN, with Bader's analysis of the density", "program": "our DFT code", "known_error": "In our tests on over 100 crystals, our DFT code's and VASP's mean charges of an element differed by 0.01 e in the median, and by about 0.3 e at most, in perchlorates, where our DFT code's match a calculation with all the electrons."}, "notes": ["A Bader charge is not an oxidation state: in a salt it's usually smaller, and in an alloy it also counts how the atoms share the space.", "Our own script averages the atoms' charges, and gives any maximum of the density on a bond between two like atoms of a non-metal or metalloid to those atoms.", "Electrons between the atoms, as in an electride, count as an atom's unless the density has a maximum there.", "The values leave out spin–orbit coupling."], "structure": {"cell": {"a": 5.341, "b": 5.364, "c": 5.357, "alpha": 94.04, "beta": 93.93, "gamma": 94.09}, "sites": [["Ti", "2i", 0.2447, 0.9083, 0.5579], ["Ti", "2i", 0.4427, 0.7559, 0.091], ["Ta", "2i", 0.096, 0.4405, 0.7596], ["Nb", "1a", 0, 0, 0], ["Mo", "2i", 0.3318, 0.3366, 0.3349]], "relaxed_in": "r²SCAN", "starting_structure": "a calculated one from the Alexandria database"}, "values": {"mean_charges_e": {"Ti": 0.92, "Ta": -0.3, "Nb": -0.41, "Mo": -1.33}, "mean_basin_volumes_Å3": {"Ti": 12.0, "Ta": 19.9, "Nb": 20.2, "Mo": 22.2}}, "ground_state": {"method": "r²SCAN", "program": "our DFT code", "energy_above_hull_meV_per_atom": 44, "magnetic_order": "none"}, "run_times": {"this_property": ["Our DFT code, r²SCAN single point with Bader charges (9 atoms, 630 k-points): 31 s on 16 vCPUs (Intel Xeon)."]}}